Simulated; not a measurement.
{"formula": "MgFeSi2O6", "space_group": "C2/c", "property": "Raman spectrum", "method": {"name": "harmonic modes at Γ, from force constants by displacements in r²SCAN+U", "program": "The DFT code, with our own scripts for the modes and their symmetries", "known_error": "In our tests on 11 magnets with a gap, ten of them with a U, half of 62 measured Raman lines were met within 1.2%, and nine in ten within 3.8%."}, "notes": ["Only a few kinds of bond are examined in naming a mode's motion, so it may also stretch others.", "Scattering by magnons is left out.", "Wavevectors q are in the reciprocal axes of the conventional cell.", "The remaining notes are on the crystal's structure and ground state.", "In our tests on oxides, the gap in r²SCAN with a U missed measured ones by 0.5 eV on average, and was about as often too wide as too narrow.", "r²SCAN+U can choose the wrong magnetic order, or give one to a crystal that really has none."], "caution": "Some of these results are doubtful; see the notes after them.", "structure": {"cell": {"a": 10.073, "b": 8.881, "c": 5.358, "beta": 112.02}, "sites": [["Mg", "4e", 0, 0.2385, 0.25], ["Fe", "4e", 0, 0.5969, 0.25], ["Si", "8f", 0.2063, 0.0883, 0.6959], ["O", "8f", 0.1184, 0.2418, 0.6494], ["O", "8f", 0.121, 0.404, 0.1765], ["O", "8f", 0.1523, 0.0288, 0.3779]], "relaxed_in": "r²SCAN+U (U = 2.5 eV on Fe)", "starting_structure": "a calculated one from the Alexandria database"}, "values": {"lines_allowed_by_symmetry": 30, "strongest_line_cm-1": null, "strongest_line_percent_of_area": null, "strongest_line_efficiency_1e-9_per_cm_per_sr": null, "total_efficiency_1e-9_per_cm_per_sr": null, "lines": [{"frequency_cm-1": 110, "symmetry": "Ag", "kinetic_energy_and_motion": "O 71%, Si 26%"}, {"frequency_cm-1": 123, "symmetry": "Bg", "kinetic_energy_and_motion": "Fe 38%, O 33%, Si 26%"}, {"frequency_cm-1": 135, "symmetry": "Bg", "kinetic_energy_and_motion": "O 66%, Fe 23%"}, {"frequency_cm-1": 169, "symmetry": "Bg", "kinetic_energy_and_motion": "O 37%, Mg 34%, Fe 28%"}, {"frequency_cm-1": 180, "symmetry": "Ag", "kinetic_energy_and_motion": "Fe 66%, O 22%"}, {"frequency_cm-1": 189, "symmetry": "Ag", "kinetic_energy_and_motion": "O 36%, Mg 35%, Si 26%"}, {"frequency_cm-1": 201, "symmetry": "Bg", "kinetic_energy_and_motion": "O 37%, Fe 34%"}, {"frequency_cm-1": 249, "symmetry": "Ag", "kinetic_energy_and_motion": "O 57%, Si 26%, Fe 17%"}, {"frequency_cm-1": 253, "symmetry": "Bg", "kinetic_energy_and_motion": "Fe 52%, Mg 26%"}, {"frequency_cm-1": 289, "symmetry": "Ag", "kinetic_energy_and_motion": "O 59%, Mg 25%"}, {"frequency_cm-1": 307, "symmetry": "Bg", "kinetic_energy_and_motion": "O 69%, Mg 20%"}, {"frequency_cm-1": 314, "symmetry": "Ag", "kinetic_energy_and_motion": "O 76%, Mg 19%"}, {"frequency_cm-1": 318, "symmetry": "Bg", "kinetic_energy_and_motion": "O 62%, Mg 23%"}, {"frequency_cm-1": 343, "symmetry": "Bg", "kinetic_energy_and_motion": "O 82%, Mg 16%"}, {"frequency_cm-1": 353, "symmetry": "Ag", "kinetic_energy_and_motion": "O 88%"}, {"frequency_cm-1": 400, "symmetry": "Ag", "kinetic_energy_and_motion": "O 82%"}, {"frequency_cm-1": 445, "symmetry": "Bg", "kinetic_energy_and_motion": "O 65%, Si 21%"}, {"frequency_cm-1": 462, "symmetry": "Bg", "kinetic_energy_and_motion": "O 33%, Si 32%, Mg 30%"}, {"frequency_cm-1": 491, "symmetry": "Ag", "kinetic_energy_and_motion": "O 74%, Si 25%"}, {"frequency_cm-1": 496, "symmetry": "Bg", "kinetic_energy_and_motion": "O 97%"}, {"frequency_cm-1": 549, "symmetry": "Ag", "kinetic_energy_and_motion": "O 59%, Si 39%"}, {"frequency_cm-1": 556, "symmetry": "Bg", "kinetic_energy_and_motion": "O 66%, Si 19%"}, {"frequency_cm-1": 657, "symmetry": "Ag", "kinetic_energy_and_motion": "O 70%, Si 26%"}, {"frequency_cm-1": 726, "symmetry": "Bg", "kinetic_energy_and_motion": "Si 82%, O 17%; stretches Si–O"}, {"frequency_cm-1": 871, "symmetry": "Bg", "kinetic_energy_and_motion": "O 77%, Si 23%; stretches Si–O"}, {"frequency_cm-1": 935, "symmetry": "Ag", "kinetic_energy_and_motion": "O 78%, Si 22%; stretches Si–O"}, {"frequency_cm-1": 996, "symmetry": "Ag", "kinetic_energy_and_motion": "O 61%, Si 39%; stretches Si–O"}, {"frequency_cm-1": 1005, "symmetry": "Bg", "kinetic_energy_and_motion": "O 76%, Si 24%; stretches Si–O"}, {"frequency_cm-1": 1027, "symmetry": "Bg", "kinetic_energy_and_motion": "O 71%, Si 29%; stretches Si–O"}, {"frequency_cm-1": 1028, "symmetry": "Ag", "kinetic_energy_and_motion": "O 68%, Si 32%; stretches Si–O"}], "optical_modes_by_where_symmetry_allows_them": {"Raman": "14Ag + 16Bg", "infrared": "13Au + 14Bu"}}, "ground_state": {"method": "r²SCAN+U", "program": "dft", "energy_above_hull_meV_per_atom": 32, "magnetic_order": "antiferromagnetic"}, "notes_on_the_results": {"notes": ["The lines' areas aren't calculated. The DFT code gives a magnet's only in a GGA, and in PBEsol without a U this one has no gap, or almost none.", "Its harmonic spectrum, by frozen waves, has a mode of 67i cm⁻¹ at the zone-boundary point q = (1, 0, 0), so the crystal may distort at 0 K, and all of this is for the undistorted structure.", "The remaining notes are on the crystal's structure and ground state.", "The crystal lies 32 meV per atom above another structure of this formula, one from the Materials Project in space group Pbca."]}, "run_times": {"this_property": ["r²SCAN+U finite-difference Γ-point phonons with their ground state (40 atoms, 45 k-points, spin-polarised): 25 min on 16 vCPUs (AMD EPYC).", "PBEsol single point (40 atoms, 24 k-points, spin-polarised): 10 s on 16 vCPUs (Intel Xeon).", "Together these used 6.7 vCPU-hours."]}}